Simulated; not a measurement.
{"formula": "RbNiCoCl6", "space_group": "P312", "property": "effective masses", "method": {"name": "r²SCAN+U+rVV10 without spin–orbit coupling or phonons, as the bare bands' conductivity masses, averaged over each edge's carriers at 300 K", "program": "The DFT code and BoltzTraP2 26.3.1"}, "notes": ["A carrier's mass is the harmonic mean over directions.", "The distance to the next band is the least at one k-point, among the states within 0.1 eV of the edge.", "A density-of-states mass is that of one band with both spins which would hold as many carriers.", "The moments are held in their order, which a real crystal may have lost at 300 K. Another order, even of nearly the same energy, can halve or double a heavy mass.", "These masses can depend strongly on the U, and with the same U two codes differed by a quarter in one of our tests. Real carriers in such a crystal may hop as small polarons, which are left out.", "Coordinates of k are in the reciprocal axes of the conventional cell.", "The remaining notes are on the crystal's structure and ground state.", "In our tests on five chlorides and bromides, the gap in r²SCAN with a U was up to 1.5 eV too narrow.", "r²SCAN+U+rVV10 can choose the wrong magnetic order, or give one to a crystal that really has none."], "caution": "Some of these results are doubtful; see the notes after them.", "values": {"electron_mass_mₑ": 19, "electron_masses_by_direction_mₑ": {"in the ab plane": 18, "along c": 22}, "electron_density_of_states_mass_mₑ": 21, "effective_density_of_conduction_states_at_300_K_per_cm3": 2.4e+21, "conduction_bottom_at": "L", "distance_to_the_next_conduction_band_of_its_spin_eV": 0.02, "distance_to_the_conduction_bottom_of_the_other_spin_eV": 0.0, "hole_mass_mₑ": 6.7, "hole_masses_by_direction_mₑ": {"in the ab plane": 4.8, "along c": 31}, "hole_density_of_states_mass_mₑ": 7.6, "effective_density_of_valence_states_at_300_K_per_cm3": 5.2e+20, "valence_top_at": "near k = (0, 0, 0.11)", "distance_to_the_next_valence_band_of_its_spin_eV": 0.0, "distance_to_the_valence_top_of_the_other_spin_eV": 0.27}, "structure": {"cell": {"a": 6.042, "c": 7.34}, "sites": [["Rb", "1a", 0, 0, 0], ["Ni", "1d", "1/3", "2/3", 0.5], ["Co", "1f", "2/3", "1/3", 0.5], ["Cl", "6l", 0.3712, 0.0152, 0.6789]], "relaxed_in": "r²SCAN+U+rVV10 (U = 2.4 eV on Ni and 2.3 eV on Co)", "starting_structure": "a calculated one from the Alexandria database"}, "ground_state": {"method": "r²SCAN+U+rVV10", "program": "dft", "energy_above_hull_meV_per_atom": 84, "magnetic_order": "ferromagnetic", "kind_of_order_is_decided_in_this_method": false}, "notes_on_the_results": {"notes": ["HSE06 puts the conduction bottom near k = (0.47, −0.14, 0.38), so the electrons' masses may differ from these.", "The remaining notes are on the crystal's structure and ground state.", "The magnetic order is undecided, since the lowest states are too close to rank with confidence."], "on_the_method": {"known_error": "We have no test on magnets or on bands as narrow as its electrons' and holes', whose masses depend strongly on the functional and the U, and whose real carriers often hop as small polarons."}}, "run_times": {"this_property": ["r²SCAN+U+rVV10 single point with band energies, 5 runs (9 atoms, 144 k-points, spin-polarised): from 13 s (bands at 2 k-points) to 53 s (bands at 292 k-points) on 16 vCPUs (Intel Xeon), summing to 2.9 min.", "BoltzTraP2, band interpolation and Boltzmann transport (9 atoms, 12 bands, 304 irreducible k-points): 7 s on 4 vCPUs (AMD EPYC).", "Together these used 47 vCPU-minutes."]}}